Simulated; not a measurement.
{"formula": "Rb2MnGeS4", "space_group": "Fddd", "property": "altermagnetism and spin splitting", "method": {"name": "r²SCAN+rVV10", "program": "dft", "known_error": "Its classing of a given order agreed with a second analysis for all 137 antiferromagnets in our tests, so it is as sure as the calculated order and structure."}, "notes": ["These values belong to the calculated collinear order, which may well not be the real one, and another order would have others.", "The remaining notes are on the crystal's structure and ground state.", "Without a U, the gap in r²SCAN+rVV10 of a compound with moments on an open d shell can be several times too narrow.", "r²SCAN+rVV10 can choose the wrong magnetic order, or give one to a crystal that really has none."], "values": {"is_altermagnet": false, "largest_spin_moment_within_a_sphere_μB": 4.1}, "structure": {"origin_choice": 2, "cell": {"a": 5.852, "b": 13.163, "c": 23.61}, "sites": [["Rb", "16g", 0.125, 0.125, 0.3034], ["Mn", "8a", 0.125, 0.125, 0.125], ["Ge", "8b", 0.125, 0.125, 0.625], ["S", "32h", 0.1022, 0.2772, 0.8227]], "relaxed_in": "r²SCAN+rVV10", "starting_structure": "a calculated one from the Alexandria database"}, "ground_state": {"method": "r²SCAN+rVV10", "program": "dft", "energy_above_hull_meV_per_atom": 48, "magnetic_order": "antiferromagnetic"}, "notes_on_the_results": {"notes": ["In the calculated order, spins are opposed in all of the Mn–Mn pairs at 5.85 Å and in 1/4 at 6.91 Å. The real crystal's pattern can be another.", "It isn't an altermagnet, since a translation takes one spin's atoms to the other's, which makes the two spins' bands the same at every k-point. None of the orders that were searched is one."]}}